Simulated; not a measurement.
{"formula": "PbBi2CdO6", "space_group": "R3", "property": "electric field gradients and quadrupole couplings", "method": {"name": "r²SCAN", "program": "dft", "known_error": "In our tests on 74 crystals, 83 quadrupole couplings of various elements lay typically 10% from the measured ones, and within 25% four times in five, though small ones can be far off."}, "notes": ["The gradients are for atoms at rest. Vzz is the tensor's principal value of largest size. A coupling is the size of eQVzz/h, for the isotope's tabulated quadrupole moment Q (Stone, IAEA, INDC(NDS)-0833, 2021, and for Bi arXiv:2503.19488). A site's number counts its element's sites in the structure's order. The gradients are calculated with harder PAW data than usual, which can change the gradients at elements other than Bi by about a tenth.", "Spin–orbit coupling is left out, which can move the gradients at and beside Pb and Bi. In our tests it moved some heavy elements' by next to nothing, and Bi's in Bi₂Se₃ by over half.", "The remaining notes are on the crystal's structure and ground state.", "The gap of an oxide of Zn, Cd, In or tetravalent Sn in r²SCAN is often half the real one."], "values": {"sites": {"Pb": {"Vzz_1e21_V_per_m2": 13.6, "asymmetry": 0.0}, "Bi1": {"Vzz_1e21_V_per_m2": -43.6, "asymmetry": 0.0, "Vzz_axis": "along c", "isotope": "209Bi", "quadrupole_coupling_size_MHz": 445, "highest_NQR_line_MHz": 74.2}, "Bi2": {"Vzz_1e21_V_per_m2": -23.0, "asymmetry": 0.0, "Vzz_axis": "along c", "isotope": "209Bi", "quadrupole_coupling_size_MHz": 235, "highest_NQR_line_MHz": 39.1}, "Cd": {"Vzz_1e21_V_per_m2": 8.34, "asymmetry": 0.0}, "O1": {"Vzz_1e21_V_per_m2": -4.56, "asymmetry": 0.33, "isotope": "17O", "quadrupole_coupling_size_MHz": 2.82, "highest_NQR_line_MHz": 0.83}, "O2": {"Vzz_1e21_V_per_m2": 7.66, "asymmetry": 0.71, "isotope": "17O", "quadrupole_coupling_size_MHz": 4.74, "highest_NQR_line_MHz": 1.31}}}, "structure": {"cell": {"a": 5.972, "c": 14.832}, "sites": [["Pb", "3a", 0, 0, 0], ["Bi", "3a", 0, 0, 0.214], ["Bi", "3a", 0, 0, 0.7139], ["Cd", "3a", 0, 0, 0.4908], ["O", "9b", 0.0293, 0.749, 0.1082], ["O", "9b", 0.0301, 0.4177, 0.276]], "relaxed_in": "r²SCAN", "starting_structure": "a calculated one from the Alexandria database"}, "ground_state": {"method": "r²SCAN", "program": "dft", "energy_above_hull_meV_per_atom": 23, "magnetic_order": "none"}, "notes_on_the_results": {"notes": ["By Löwdin's projections, Bi1's p orbital along the axis of Vzz holds 0.63 electrons, and the two across it 0.53 each on average; Bi2's p orbital along the axis of Vzz holds 0.60 electrons, and the two across it 0.53 each on average. These counts move charge from anions to cations, so they compare only between sites with like neighbours, and to about 0.03 electron. In our tests an imbalance of under 0.2 electron followed the gradient poorly."]}, "run_times": {"this_property": ["r²SCAN single point with electric field gradients (10 atoms, 320 k-points, 800 eV cutoff): 68 s on 4 vCPUs (Intel Xeon).", "r²SCAN single point (10 atoms, 320 k-points): 37 s on 4 vCPUs (Intel Xeon).", "Together these used 7.0 vCPU-minutes."]}}